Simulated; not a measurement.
{"formula": "ScIn3", "space_group": "Pm-3m", "property": "surface energy and work function", "of": {"face": "(1 1 0)", "termination": "half a plane of In, with ScIn at 1.59 Å beneath it as cut"}, "method": {"name": "r²SCAN on a slab", "program": "dft", "known_error": "In our r²SCAN tests, work functions were 0.2 eV too low on average and up to 0.7 (37 faces of 16 crystals), and five elements' mean surface energies within 21% of measurement; compounds' are untested."}, "notes": ["The surface stress is rough: in our test on one face of a metal, it went from 0.8 to 1.9 N/m with the mesh and the thickness.", "The cut leaves half of one plane on each side, and a face that ends in a whole plane can have very different values.", "The cut breaks 21.0 In–In (3.18 Å) and 21.0 Sc–In (3.18 Å) bonds per nm², for the two new faces together.", "The slab is bare and stoichiometric. A learned potential (PET-OMat) chose its cut and starting positions, from which r²SCAN relaxed it. A reconstruction may have been missed, and no other thickness was tried."], "structure": {"cell": {"a": 4.491}, "sites": [["Sc", "1a", 0, 0, 0], ["In", "3c", 0, 0.5, 0.5]], "relaxed_in": "r²SCAN", "starting_structure": "a measured one from the Crystallography Open Database", "slab": {"atoms": 40, "thickness_A": 15.9, "surface_cell": {"a": 6.35, "b": 8.98, "gamma": 90.0}}}, "values": {"surface_energy_J_per_m2": 0.76, "work_function_eV": 3.99, "tensile_surface_stress_averaged_over_directions_N_per_m": 1.5, "outer_atoms_move_out_from_slab_middle_A": {"In": -0.1}}, "ground_state": {"method": "r²SCAN", "program": "dft", "energy_above_hull_meV_per_atom": 0, "magnetic_order": "none"}, "notes_on_the_results": {"notes": ["Another cut of this face gives 0.82 J/m², as the mean of its two sides.", "Another cut of this face gives 0.77 J/m²."]}, "run_times": {"this_property": ["The learned potential PET-OMat, first guess at the structure, which DFT may not use (4 atoms): 9 s on 4 vCPUs (AMD EPYC).", "The learned potential PET-OMat, screening and relaxations of candidate slabs, 3 runs (at most 112 atoms): from 19 s (1 face) to 56 s (9 faces) on 16 vCPUs (Intel Xeon), summing to 1.7 min.", "r²SCAN relaxation in a fixed cell, 5 runs (cell with vacuum): from 15 s (12 atoms, 81 k-points, 4 steps) to 63 s (40 atoms, 30 k-points, 5 steps) on 16 vCPUs (AMD EPYC), summing to 3.2 min.", "r²SCAN single point, 4 runs (cell with vacuum): from 15 s (24 atoms, 81 k-points) to 47 s (40 atoms, 63 k-points) on 16 vCPUs (AMD EPYC), summing to 2.2 min.", "r²SCAN single point, 5 runs: from 17 s (4 atoms, 2,535 k-points) to 69 s (8 atoms, 1,323 k-points) on 4 vCPUs (AMD EPYC), summing to 3.3 min.", "Together these used 2.1 vCPU-hours.", "These runs were for 5 cuts of its faces together."]}}